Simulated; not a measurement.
{"formula": "LaNi2SnSb", "space_group": "P4/nmm", "property": "Mössbauer parameters", "of": {"nucleus": "119Sn"}, "method": {"name": "r²SCAN", "program": "dft", "known_error": "In our tests its isomer shifts missed 27 measured ones by 0.12 mm/s on average, and its splittings were typically a quarter off, and too large for tin(II)."}, "notes": ["The parameters are for atoms at rest. Velocities are for the γ ray of 23.87 keV. The splitting has the sign of eQVzz, for the excited level's tabulated quadrupole moment Q of −132 mb (Stone, IAEA, INDC(NDS)-0833, 2021).", "The isomer shift is against CaSnO₃ or SnO₂, from the density at the nucleus by a straight line that is fitted to the measured shifts of 27 sites. How well it ranks similar crystals hasn't been tested.", "Spin–orbit coupling is left out, which can move the gradients at and beside Sn and Sb. In our tests it moved some heavy elements' by next to nothing, and Bi's in Bi₂Se₃ by over half."], "caution": "The crystal's structure or ground state is in some doubt; see the notes after the results.", "structure": {"origin_choice": 2, "cell": {"a": 4.531, "c": 9.943}, "sites": [["La", "2c", 0.25, 0.25, 0.2402], ["Ni", "2a", 0.75, 0.25, 0], ["Ni", "2c", 0.25, 0.25, 0.6171], ["Sn", "2c", 0.25, 0.25, 0.8762], ["Sb", "2b", 0.75, 0.25, 0.5]], "relaxed_in": "r²SCAN", "starting_structure": "a calculated one from the Open Quantum Materials Database"}, "values": {"sites": {"Sn": {"isomer_shift_mm_per_s": 1.68, "quadrupole_splitting_mm_per_s": -0.12, "Vzz_1e21_V_per_m2": 1.42, "asymmetry": 0, "Vzz_axis": "along c (towards a neighbouring Ni)"}}}, "ground_state": {"method": "r²SCAN", "program": "dft", "energy_above_hull_meV_per_atom": 109, "magnetic_order": "none"}, "notes_on_the_results": {"notes": ["By Löwdin's projections, Sn's valence shell holds 1.42 s and 3.14 p electrons, of which the p orbital along the axis of Vzz holds 1.04 electrons, and the two across it 1.05 each on average. These counts move charge from anions to cations, so they compare only between sites with like neighbours, and to about 0.03 electron. In our tests an imbalance of under 0.2 electron followed the gradient poorly. In a few test crystals an s electron was worth about +3.6 mm/s of shift, and a p electron −0.4.", "The remaining notes are on the crystal's structure and ground state.", "Another structure of this formula, one from OQMD in space group P4/nmm too but with its atoms arranged differently, lies 101 meV per atom below the crystal."]}, "run_times": {"this_property": ["r²SCAN single point with electric field gradients, 2 runs (10 atoms): 9 s (968 k-points) and 13 s (1,960 k-points) on 16 vCPUs (AMD EPYC).", "r²SCAN single point (10 atoms, 432 k-points): 19 s on 4 vCPUs (AMD EPYC).", "Together these used 7.1 vCPU-minutes."]}}